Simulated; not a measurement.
{"formula": "Ti3Zn2Ga4", "space_group": "C2/m", "property": "orbital make-up of the electronic states", "method": {"name": "r²SCAN, with Löwdin's projections of the states", "program": "our DFT code", "known_error": "In our tests on 61 crystals, our DFT code and VASP agreed within 0.05 eV on a centre and 1 point on a share nine times in ten, but another choice of orbitals often changes a share by 10 to 60% of itself, and typically moves a centre by 0.1 eV, or by 0.3 for an early metal's d and 0.7 for a metal's p."}, "notes": ["Our DFT code projects the states on free atoms' orbitals, made orthogonal by Löwdin's method, and our own script averages over energy, so counts and shares are approximate.", "A shell's centre is the mean energy of the middle 80% of its filled states, over all its element's atoms, and its marks are the means around their 10% and 90% points. Its count includes its share of the bonds, so a formally empty shell has one too.", "In our tests against measurement (in arXiv:1505.05245 and arXiv:2007.11150), r²SCAN put the d states of Zn and Cd 1.6 to 3.2 eV too high.", "Energies are from the Fermi level, and states are counted down to −17 eV. A shell may have gaps between its marks, so its centre is a mean and needn't be a level. Weight in a distant band can pull a mark far out, and the centre too.", "Densities of states are of both spins, and are converged to about 5%, except beside narrow peaks and in dips. Those at the Fermi level are averaged over about 0.1 eV, so beside a steep edge they take in its tail.", "The rest of the states lies in shells that aren't named, such as most elements' outer s, or in no orbital, as between the atoms. Most metals' empty p shells aren't projected on, so their neighbours' counts and shares take in part of that weight."], "values": {"filled_shells": {"Ti 3d": {"electrons_per_atom": 3.1, "centre_eV": -1.78, "lower_mark_eV": -5.4, "upper_mark_eV": -0.4}, "Zn 3d": {"electrons_per_atom": 9.9, "centre_eV": -8.07, "lower_mark_eV": -8.4, "upper_mark_eV": -7.6}, "Ga 4s": {"electrons_per_atom": 1.1, "centre_eV": -7.65, "lower_mark_eV": -10.3, "upper_mark_eV": -3.5}, "Ga 4p": {"electrons_per_atom": 2.7, "centre_eV": -3.85, "lower_mark_eV": -8.3, "upper_mark_eV": -1.3}}, "states_at_the_fermi_level_per_eV_per_atom": 0.33, "mean_states_per_eV_per_atom_in_ranges_from_the_fermi_level": {"−1.5 to 0 eV": 0.5, "−0.3 to 0 eV": 0.33, "0 to 0.3 eV": 0.39, "0 to 1.5 eV": 0.83}, "shares_at_the_fermi_level_percent": {"Ti 3d": 79, "Ga 4p": 13, "Ga 4s": 1, "Zn 3d": 1, "the rest": 5}, "states_at_the_fermi_level_per_eV_per_atom_of_its_element": {"Ti 3d": 0.78, "Zn 3d": 0.014, "Ga 4s": 0.01, "Ga 4p": 0.094}}, "structure": {"cell": {"a": 9.419, "b": 4.196, "c": 7.855, "beta": 118.34}, "sites": [["Ti", "2a", 0, 0, 0], ["Ti", "4i", 0.3349, 0, 0.3316], ["Zn", "4i", 0.3875, 0, 0.7194], ["Ga", "4i", 0.0615, 0, 0.3924], ["Ga", "4i", 0.285, 0, 0.9473]], "relaxed_in": "r²SCAN", "starting_structure": "a calculated one from the Alexandria database"}, "ground_state": {"method": "r²SCAN", "program": "our DFT code", "energy_above_hull_meV_per_atom": 66, "magnetic_order": "none"}, "notes_on_the_results": {"notes": ["Within 1.5 eV of the Fermi level the density of states, per eV and atom and averaged over about 0.1 eV, is highest (1.39) at +0.55 eV. It stays above half of that from +0.33 to +1.38 eV. Within 1.5 eV of the Fermi level it is lowest (0.32) at +0.05 eV."]}, "run_times": {"this_property": ["Our DFT code, r²SCAN single point with density of states (9 atoms, 10×10×10 k-mesh, 18×18×18 k-mesh for the density of states): 1.7 min on 16 vCPUs (AMD EPYC)."]}}